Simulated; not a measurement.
{"formula": "KCuSbCl6", "space_group": "P1", "property": "refractive index and optical absorption", "method": {"name": "r²SCAN+rVV10 by independent particles, moved to HSE06's gap, without excitons, local fields, phonons or spin–orbit coupling", "program": "dft", "known_error": "We have no test on magnets, and in our tests on 54 other crystals with direct gaps over 1.2 eV, it missed the refractive index measured below the gap by 3% on average."}, "notes": ["The onsets share the error of HSE06's gap. In our tests on 44 magnetic insulators of 3d metals, HSE06 missed the measured gap, mostly an edge of absorption, by 0.7 eV on average, and was usually too wide.", "The remaining notes are on the crystal's structure and ground state.", "r²SCAN binds monovalent Cu in halides too weakly against divalent Cu and the metal, by 0.3 to 0.5 eV for each Cu atom in our tests against measurement. So it makes the real CuCl, CuBr and CuI unstable, and halides with less Cu too stable.", "Without a U, the gap in r²SCAN+rVV10 of a compound with moments on an open d shell can be several times too narrow.", "r²SCAN+rVV10 can choose the wrong magnetic order, or give one to a crystal that really has none."], "caution": "Some of these results are doubtful; see the notes after them.", "values": {"refractive_index_at_long_wavelengths": 1.93, "electronic_permittivity": 3.72, "refractive_index_at_589_nm": 2.03, "refractive_index_at_589_nm_by_polarisation": {"at 24° from b": 1.9, "at 52° from c": 2.06, "at 25° from a": 2.12}, "birefringence_at_long_wavelengths": 0.152, "birefringence_at_589_nm": 0.221, "abbe_number": null, "onset_of_direct_absorption_at_1_per_μm_eV": 2.42, "onset_above_band_gap_eV": 0.02, "onset_of_direct_absorption_at_10_per_μm_eV": 4.99, "direct_absorption_at_589_nm_per_μm": 0, "efficiency_of_an_ideal_solar_cell_0.5_μm_thick_by_direct_absorption_percent": 11.6}, "structure": {"cell": {"a": 6.424, "b": 6.046, "c": 6.985, "alpha": 91.27, "beta": 117.99, "gamma": 91.71}, "sites": [["K", "1a", 0, 0, 0], ["Cu", "1a", 0.3142, 0.4168, 0.6621], ["Sb", "1a", 0.6424, 0.436, 0.3211], ["Cl", "1a", 0.2805, 0.6082, 0.9312], ["Cl", "1a", 0.3896, 0.1607, 0.4555], ["Cl", "1a", 0.6293, 0.6291, 0.7076], ["Cl", "1a", 0.5685, 0.1336, 0.0519], ["Cl", "1a", 0.9734, 0.1975, 0.5872], ["Cl", "1a", 0.9901, 0.621, 0.3002]], "relaxed_in": "r²SCAN+rVV10", "starting_structure": "a calculated one from the Alexandria database"}, "ground_state": {"method": "r²SCAN+rVV10", "program": "dft", "energy_above_hull_meV_per_atom": 51, "magnetic_order": "antiferromagnetic"}, "notes_on_the_results": {"notes": ["Every transition is moved up by 1.28 eV, which makes the least direct gap 2.42 eV, as in HSE06. The band gap in HSE06 is 2.40 eV, and without phonons nothing is absorbed between the two.", "The transition across r²SCAN+rVV10's least direct gap is weak: its Kane energy 2|p|²/m is 0.01 eV, as a mean over polarisations. No transition at that point up to 3.0 eV higher has a mean Kane energy of 1 eV.", "The polarisations' onsets lie close together: their spread, from where one reaches 1 per μm to where all do, is 0.04 eV.", "Up to 9 eV, the mean ε₂, smoothed by 0.1 eV, has 5 peaks, of which the lowest in energy and the most prominent are 0.82 at 2.5 eV, 0.84 at 3.7 eV, 5.2 at 5.7 eV and 3.3 at 6.7 eV.", "The mean index rises by 0.0318 from 656 to 486 nm, for an Abbe number of 32.4, which doesn't count, since the crystal absorbs at or near those wavelengths.", "Sunlight (AM1.5G) offers 7.5 mA/cm² above the band gap of 2.40 eV, of which a film 500 nm thick on a mirror, with no reflection at its front, absorbs 6.0. With only the radiative loss of a perfect absorber with that gap, a film's efficiency would be 11.6%. That is as uncertain as the absorption near the edge.", "The shift exceeds the gap that it corrects, so the strength of the absorption near the edge is uncertain. Where that absorption is strong, the index is uncertain too, even at long wavelengths. In a magnet one shift for all transitions is crude, and those within an ion's own shell, which colour many such crystals, are missing. Local fields, which are strong in a molecule or a molecular ion, would lower the index most along its bonds, and can halve the birefringence. If p, d or f levels of Sb form a band edge, spin–orbit coupling mixes them, which can brighten a weak or forbidden transition, though not one that parity forbids.", "The remaining notes are on the crystal's structure and ground state.", "The crystal's relaxation moved far from the starting structure."]}, "run_times": {"this_property": ["HSE06 single point with band energies (18 atoms, 18 k-points, bands at 8 k-points, spin-polarised): 83 s on 16 vCPUs (Intel Xeon).", "r²SCAN+rVV10 single point with independent-particle optics (18 atoms, 90 k-points, 45-point k-mesh for the optics, 171 bands, k·p interpolation between the k-points, spin-polarised): 2.8 min on 16 vCPUs (Intel Xeon).", "r²SCAN+rVV10 single point with independent-particle optics (18 atoms, 90 k-points, 1 k-point for the optics, 28 empty bands, spin-polarised): 75 s on 16 vCPUs (Intel Xeon).", "Together these used 86 vCPU-minutes."]}}